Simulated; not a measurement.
{"formula": "Pd3ZnSb", "space_group": "P2_1/m", "property": "electric field gradients and quadrupole couplings", "method": {"name": "r²SCAN", "program": "our DFT code", "known_error": "In our tests on 74 crystals, 83 quadrupole couplings of various elements lay typically 10% from the measured ones, and within 25% four times in five, though small ones can be far off."}, "notes": ["The gradients are for atoms at rest. Vzz is the tensor's principal value of largest size. A coupling is the size of eQVzz/h, for the isotope's tabulated quadrupole moment Q (Stone, IAEA, INDC(NDS)-0833, 2021). A site's number counts its element's sites in the structure's order.", "Spin–orbit coupling is left out, which can move the gradients at and beside Sb. In our tests it moved some heavy elements' by next to nothing, and Bi's in Bi₂Se₃ by over half."], "caution": "Some of these results are doubtful; see the notes after them.", "values": {"sites": {"Pd1": {"Vzz_1e21_V_per_m2": -3.72, "asymmetry": 0.11, "isotope": "105Pd", "quadrupole_coupling_size_MHz": 59.4, "highest_NQR_line_MHz": 17.8}, "Pd2": {"Vzz_1e21_V_per_m2": -4.03, "asymmetry": 0.23, "isotope": "105Pd", "quadrupole_coupling_size_MHz": 64.4, "highest_NQR_line_MHz": 19.1}, "Pd3": {"Vzz_1e21_V_per_m2": 1.96, "asymmetry": 0.56, "isotope": "105Pd", "quadrupole_coupling_size_MHz": 31.2, "highest_NQR_line_MHz": 8.88}, "Zn": {"Vzz_1e21_V_per_m2": 3.89, "asymmetry": 0.09, "isotope": "67Zn", "quadrupole_coupling_size_MHz": 11.5, "highest_NQR_line_MHz": 3.44}, "Sb": {"Vzz_1e21_V_per_m2": 10.3, "asymmetry": 0.67, "Vzz_axis": "towards a neighbouring Zn", "isotope": "121Sb", "quadrupole_coupling_size_MHz": 136, "highest_NQR_line_MHz": 37.9}}}, "structure": {"cell": {"a": 5.399, "b": 4.346, "c": 7.262, "beta": 110.04}, "sites": [["Pd", "2e", -0.0027, 0.25, 0.2767], ["Pd", "2e", 0.3981, 0.25, 0.092], ["Pd", "2e", 0.6792, 0.25, 0.523], ["Zn", "2e", 0.8796, 0.25, 0.9007], ["Sb", "2e", 0.2991, 0.25, 0.6947]], "relaxed_in": "r²SCAN", "starting_structure": "a calculated one from the Alexandria database"}, "ground_state": {"method": "r²SCAN", "program": "our DFT code", "energy_above_hull_meV_per_atom": 77, "magnetic_order": "none"}, "notes_on_the_results": {"notes": ["By Löwdin's projections, Sb's p orbital along the axis of Vzz holds 1.13 electrons, and the two across it 1.17 each on average. These counts move charge from anions to cations, so they compare only between sites with like neighbours, and to about 0.03 electron. In our tests an imbalance of under 0.2 electron followed the gradient poorly.", "The gradient at Pd1, Pd2 and Pd3 is what is left of large parts that cancel. In our repeats of gradients over 0.3 × 10²¹ V/m² that passed our other checks, our DFT code's and VASP's sizes differed by over a quarter at 3 of 36 sites of Pd and 12 of 55 of Pt.", "At Pd1, Pd2, Pd3 and Zn, a coarser mesh of k-points may change the gradient by up to a quarter, or by 0.04 × 10²¹ V/m² where it is small."]}, "run_times": {"this_property": ["Our DFT code, r²SCAN single point with electric field gradients, 2 runs (10 atoms): 42 s (1,134 k-points) and 93 s (2,520 k-points) on 16 vCPUs (Intel Xeon).", "Our DFT code, r²SCAN single point (10 atoms, 560 k-points): 26 s on 16 vCPUs (Intel Xeon).", "Together these used 43 vCPU-minutes."]}}